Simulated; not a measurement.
{"material": "amorphous Si₀.₉Nb₀.₁O₂.₀₅ on 4H-SiC", "family": "amorphous insulators on GaN and silicon carbide", "design": {"channel": "4H-SiC", "host": "Si", "guest": "Nb", "share": 0.1, "nitrogen": 0}, "what": "one cell of amorphous Si₀.₉Nb₀.₁O₂.₀₅", "formula": "Nb4O76Si33", "method": "Quenched from the melt with the learned potential PET-MAD, which also gave the vibrations, and relaxed with its cell in r²SCAN (our DFT code). The gap with vibrations is from one snapshot, so its difference from the gap at rest is noisy. A gap is at Γ. It passes over one filled level for every 20 anions, and up to as many empty ones that are spread over fewer than ten atoms. The optical permittivity is from r²SCAN in VASP.", "check_against_measurements": {"summary": "Barriers for holes were compared with 18 photoemission values from three groups, mostly of simple oxides on GaN. A change of insulator within one group's values was 0.63 eV off, against 1.03 eV for predicting no change, but among the metal oxides alone it was hardly better than predicting no change. Barriers for electrons failed the same check (1.6 eV off, no better than no change), and oxynitrides, the interface's own dipole and the other properties are unchecked.", "properties": {"barrier for holes": {"bar": "missed, with an error in a change of 0.63 eV, where 0.5 was allowed and predicting no change gives 1.03", "least_change_taken_as_resolved": "0.65 eV"}}, "failed": {"barrier for electrons": "an error in a change of 1.63 eV, against a bar of 0.50 and 1.60 for predicting no change"}}, "known_limit": "Against 12 measured cases on GaN and SiC, ten of this method's conduction edges were within about 0.8 eV, as often high as low. MgO's was about 3 eV too low, and that of an oxide of Al and Ti 1.5 eV too high. So a change in the barrier for electrons between insulators was no better than predicting none.", "caveats": ["By our own rule, a cell is partly crystallised if its cations' strongest Bragg peak is over half a perfect crystal's. Glassy ones have 0.15 to 0.4 of it, and some lie between.", "The hybrid's gaps of these glasses can miss those of real films by about 2 eV either way. Silica's is 9.9 eV against a measured 8.9 (Afanas'ev and Stesmans, 2000), and MgO's barriers on GaN are 2.3 eV for holes and 0.1 for electrons, against a measured 1.2 and 2.8 (Supardan and colleagues, 2019)."], "quench_ps": 13.8, "partly_crystallised": false, "density_g_cm3": 2.558, "optical_permittivity_zz": 2.381, "gap_ev": {"r2scan": 4.883, "hse06": 6.076, "dielectric_dependent_pbe0": 8.587, "dielectric_dependent_pbe0_with_vibrations": 8.761}, "cations": {"Nb": {"anions_around": 4.75, "median_bond_angstrom": 1.916}, "Si": {"anions_around": 4.0, "median_bond_angstrom": 1.62}}, "largest_force_left_ev_angstrom": 0.023, "structure_from_learned_potential": {"lattice_angstrom": [[11.829, 0.0, 0.0], [0.0, 11.829, 0.0], [0.0, 0.0, 11.829]], "sites_fractional": [["Si", 0.2727, 0.2839, 0.7215], ["O", 0.417, 0.9716, 0.638], ["O", 0.2141, 0.7712, 0.1771], ["O", 0.964, 0.4975, 0.3625], ["O", 0.6927, 0.7407, 0.0035], ["Si", 0.3002, 0.0383, 0.6588], ["Nb", 0.175, 0.6136, 0.191], ["O", 0.6848, 0.6914, 0.5579], ["O", 0.2855, 0.3805, 0.6262], ["O", 0.0268, 0.9259, 0.4804], ["O", 0.9993, 0.4308, 0.9621], ["Si", 0.8768, 0.4009, 0.4054], ["Si", 0.0693, 0.1512, 0.8057], ["O", 0.4214, 0.6237, 0.9061], ["O", 0.117, 0.2451, 0.2258], ["O", 0.8962, 0.1206, 0.5062], ["Si", 0.7705, 0.6991, 0.6625], ["O", 0.0234, 0.0712, 0.7024], ["O", 0.5188, 0.0471, 0.8218], ["Si", 0.2869, 0.4497, 0.5079], ["O", 0.581, 0.5704, 0.4108], ["O", 0.8919, 0.7948, 0.9038], ["Si", 0.7563, 0.7848, 0.8911], ["Si", 0.4507, 0.8663, 0.3497], ["O", 0.5269, 0.5997, 0.0925], ["O", 0.1351, 0.6307, 0.3489], ["O", 0.0394, 0.6027, 0.1138], ["O", 0.546, 0.3998, 0.2771], ["O", 0.9654, 0.0897, 0.277], ["O", 0.7178, 0.6964, 0.7907], ["O", 0.0462, 0.5556, 0.5618], ["Si", 0.9415, 0.494, 0.6277], ["Si", 0.502, 0.9374, 0.74], ["O", 0.1695, 0.4286, 0.4396], ["O", 0.0132, 0.0191, 0.0758], ["O", 0.0678, 0.7996, 0.7482], ["Si", 0.4406, 0.3303, 0.3333], ["Si", 0.024, 0.2066, 0.3177], ["O", 0.7791, 0.9407, 0.4513], ["Si", 0.5691, 0.1079, 0.3667], ["O", 0.1824, 0.4528, 0.2088], ["O", 0.7661, 0.0464, 0.6556], ["O", 0.2617, 0.7471, 0.8293], ["Si", 0.3491, 0.3107, 0.9674], ["Nb", 0.6861, 0.5871, 0.0657], ["O", 0.6103, 0.8985, 0.6675], ["O", 0.2499, 0.7782, 0.6109], ["Nb", 0.9049, 0.8606, 0.393], ["Si", 0.3062, 0.8596, 0.1256], ["Si", 0.0229, 0.7736, 0.8762], ["Si", 0.7741, 0.0629, 0.5185], ["O", 0.8229, 0.8282, 0.6587], ["Si", 0.0787, 0.5328, 0.4288], ["O", 0.613, 0.2461, 0.885], ["O", 0.8001, 0.0459, 0.1267], ["Si", 0.5361, 0.1374, 0.9228], ["Si", 0.5758, 0.6898, 0.4775], ["Si", 0.7374, 0.9252, 0.709], ["O", 0.7254, 0.2501, 0.0753], ["Si", 0.1222, 0.9829, 0.0035], ["O", 0.9185, 0.29, 0.3384], ["O", 0.4838, 0.2119, 0.3835], ["O", 0.8899, 0.7195, 0.4197], ["O", 0.4691, 0.7016, 0.5637], ["O", 0.9747, 0.2289, 0.8645], ["O", 0.5602, 0.7849, 0.3777], ["O", 0.0909, 0.1829, 0.4353], ["O", 0.236, 0.9539, 0.7489], ["O", 0.0376, 0.6398, 0.9019], ["O", 0.9705, 0.4263, 0.7431], ["O", 0.338, 0.1649, 0.6982], ["O", 0.4965, 0.9923, 0.3815], ["O", 0.4646, 0.8304, 0.8159], ["O", 0.2402, 0.2989, 0.05], ["O", 0.6549, 0.4468, 0.9964], ["Si", 0.9777, 0.5615, 0.9974], ["O", 0.4033, 0.8808, 0.2209], ["O", 0.2126, 0.0485, 0.556], ["Si", 0.3376, 0.7173, 0.5263], ["O", 0.5996, 0.0751, 0.0278], ["O", 0.8048, 0.354, 0.8788], ["O", 0.1434, 0.2432, 0.7354], ["O", 0.0964, 0.8571, 0.9561], ["O", 0.9144, 0.8851, 0.2325], ["O", 0.3929, 0.4049, 0.4364], ["O", 0.4184, 0.1922, 0.9679], ["O", 0.3039, 0.5883, 0.0943], ["O", 0.3126, 0.3382, 0.8391], ["O", 0.7038, 0.5589, 0.2202], ["O", 0.8564, 0.5955, 0.6582], ["O", 0.1312, 0.0784, 0.9044], ["Si", 0.642, 0.4874, 0.3223], ["Si", 0.7002, 0.322, 0.9593], ["O", 0.8443, 0.577, 0.0192], ["O", 0.2354, 0.9715, 0.082], ["O", 0.7291, 0.9138, 0.8463], ["O", 0.665, 0.1236, 0.4649], ["Si", 0.9392, 0.3606, 0.8596], ["O", 0.7452, 0.4189, 0.3783], ["Si", 0.203, 0.821, 0.7311], ["Si", 0.6883, 0.1238, 0.1205], ["Si", 0.2201, 0.3245, 0.1836], ["Nb", 0.0508, 0.0701, 0.5422], ["O", 0.3412, 0.3025, 0.244], ["O", 0.346, 0.8034, 0.4174], ["O", 0.2952, 0.5868, 0.5168], ["O", 0.8883, 0.3992, 0.5427], ["Si", 0.9222, 0.0105, 0.1746], ["O", 0.6295, 0.1207, 0.2439], ["O", 0.4224, 0.4192, 0.008], ["Si", 0.3818, 0.7541, 0.8927], ["Si", 0.4168, 0.5548, 0.0254], ["O", 0.3715, 0.8115, 0.0158]]}, "structure_after_r2scan": {"lattice_angstrom": [[12.107, -0.224, 0.001], [-0.224, 11.513, 0.064], [0.001, 0.064, 11.715]], "sites_fractional": [["Si", 0.275, 0.2922, 0.7277], ["O", 0.4165, 0.9802, 0.6322], ["O", 0.2183, 0.7742, 0.1779], ["O", 0.9589, 0.4986, 0.3569], ["O", 0.7145, 0.7524, 0.0153], ["Si", 0.299, 0.0384, 0.6539], ["Nb", 0.1859, 0.6107, 0.1943], ["O", 0.6721, 0.693, 0.5714], ["O", 0.2821, 0.3877, 0.6268], ["O", 0.018, 0.9154, 0.479], ["O", 0.9923, 0.4221, 0.9609], ["Si", 0.8718, 0.3958, 0.3984], ["Si", 0.0698, 0.1552, 0.8089], ["O", 0.4183, 0.6258, 0.9139], ["O", 0.1131, 0.2387, 0.2148], ["O", 0.9049, 0.119, 0.5065], ["Si", 0.765, 0.6994, 0.668], ["O", 0.0371, 0.0751, 0.6986], ["O", 0.5137, 0.052, 0.8223], ["Si", 0.2767, 0.4459, 0.5012], ["O", 0.5863, 0.5564, 0.426], ["O", 0.8993, 0.8121, 0.8969], ["Si", 0.7665, 0.7942, 0.8945], ["Si", 0.457, 0.8656, 0.347], ["O", 0.5414, 0.6103, 0.0912], ["O", 0.1329, 0.6314, 0.3475], ["O", 0.0612, 0.5906, 0.1051], ["O", 0.5382, 0.4021, 0.2756], ["O", 0.9596, 0.081, 0.2747], ["O", 0.7242, 0.6953, 0.802], ["O", 0.0352, 0.5629, 0.5577], ["Si", 0.9318, 0.496, 0.6235], ["Si", 0.4976, 0.9433, 0.7359], ["O", 0.1544, 0.4243, 0.4457], ["O", 0.0102, 0.0046, 0.0768], ["O", 0.0713, 0.7983, 0.7438], ["Si", 0.4351, 0.3227, 0.3296], ["Si", 0.0224, 0.2019, 0.3115], ["O", 0.7734, 0.9439, 0.4511], ["Si", 0.5804, 0.1128, 0.3673], ["O", 0.1977, 0.4463, 0.2168], ["O", 0.7666, 0.0573, 0.6554], ["O", 0.2579, 0.7374, 0.8305], ["Si", 0.3573, 0.3127, 0.9708], ["Nb", 0.6971, 0.5947, 0.0745], ["O", 0.6069, 0.9077, 0.6689], ["O", 0.2522, 0.773, 0.6105], ["Nb", 0.8908, 0.8564, 0.3941], ["Si", 0.3083, 0.8682, 0.1252], ["Si", 0.0234, 0.7754, 0.8726], ["Si", 0.7793, 0.0698, 0.5169], ["O", 0.8146, 0.8345, 0.6596], ["Si", 0.0711, 0.5323, 0.4274], ["O", 0.6075, 0.2544, 0.8875], ["O", 0.7996, 0.0432, 0.1192], ["Si", 0.5335, 0.1398, 0.9269], ["Si", 0.5712, 0.6824, 0.4832], ["Si", 0.7327, 0.933, 0.7096], ["O", 0.732, 0.253, 0.071], ["Si", 0.1218, 0.9809, 0.0077], ["O", 0.9209, 0.2854, 0.3345], ["O", 0.4897, 0.2099, 0.3844], ["O", 0.8639, 0.7127, 0.424], ["O", 0.4638, 0.6954, 0.5651], ["O", 0.9639, 0.2204, 0.8561], ["O", 0.5552, 0.7731, 0.3751], ["O", 0.0944, 0.178, 0.4261], ["O", 0.2413, 0.9514, 0.7501], ["O", 0.0229, 0.6373, 0.896], ["O", 0.9659, 0.4259, 0.7374], ["O", 0.3278, 0.1697, 0.6951], ["O", 0.5141, 0.9891, 0.3835], ["O", 0.4565, 0.8297, 0.8073], ["O", 0.2433, 0.3001, 0.0441], ["O", 0.6632, 0.4548, 0.9975], ["Si", 0.9789, 0.5551, 0.0004], ["O", 0.4077, 0.8876, 0.2186], ["O", 0.2125, 0.0407, 0.5498], ["Si", 0.3379, 0.717, 0.5241], ["O", 0.5992, 0.0746, 0.0287], ["O", 0.8014, 0.3549, 0.8698], ["O", 0.148, 0.2609, 0.7597], ["O", 0.1038, 0.8515, 0.9561], ["O", 0.8963, 0.8731, 0.2308], ["O", 0.3744, 0.3941, 0.4271], ["O", 0.4193, 0.1899, 0.976], ["O", 0.3255, 0.5953, 0.1164], ["O", 0.3347, 0.3454, 0.8387], ["O", 0.7026, 0.5672, 0.2317], ["O", 0.8478, 0.5956, 0.6562], ["O", 0.1278, 0.0807, 0.9085], ["Si", 0.6407, 0.4818, 0.3266], ["Si", 0.7014, 0.3283, 0.9569], ["O", 0.8543, 0.5762, 0.0402], ["O", 0.2336, 0.9793, 0.0863], ["O", 0.7302, 0.9217, 0.8481], ["O", 0.677, 0.1372, 0.4625], ["Si", 0.9331, 0.3558, 0.8538], ["O", 0.7422, 0.4036, 0.3677], ["Si", 0.2048, 0.8151, 0.7308], ["Si", 0.6927, 0.1234, 0.1173], ["Si", 0.2236, 0.3156, 0.1804], ["Nb", 0.0544, 0.0631, 0.5368], ["O", 0.3406, 0.2812, 0.2392], ["O", 0.3505, 0.809, 0.4174], ["O", 0.292, 0.586, 0.5005], ["O", 0.8787, 0.3981, 0.5374], ["Si", 0.9151, 0.001, 0.1706], ["O", 0.6391, 0.1255, 0.2432], ["O", 0.4301, 0.4209, 0.0219], ["Si", 0.3763, 0.7554, 0.8924], ["Si", 0.4274, 0.5604, 0.0369], ["O", 0.3674, 0.825, 0.0105]]}, "run_times": ["r²SCAN and HSE06 on the channel's crystal in our DFT code (8 atoms): 8 s on 16 vCPUs (Intel Xeon).", "melt, quench and vibrations of the glass with PET-MAD, 6 runs (113 atoms): 2,603 to 3,051 s each on 4 vCPUs (AMD EPYC).", "r²SCAN relaxation of the glass in our DFT code, 6 runs (113 atoms): 96 to 999 s each on 16 vCPUs (AMD EPYC, Intel Xeon).", "levels of the glass in our DFT code, once with HSE06 and twice with dielectric-dependent PBE0, 6 runs (113 atoms): 192 to 512 s each on 16 vCPUs (AMD EPYC, Intel Xeon).", "melt and quench of the insulator on the channel with PET-MAD, 10 runs (287 atoms): 746 to 1,639 s each on 16 vCPUs (AMD EPYC, Intel Xeon).", "r²SCAN relaxation of the stack in our DFT code, 10 runs (383 atoms): 158 to 807 s each on 16 vCPUs (AMD EPYC, Intel Xeon)."]}